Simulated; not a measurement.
{"formula": "Zn2(O2)(SeO4)2", "space_group": "P2_1/c", "property": "dielectric response", "method": {"name": "r²SCAN finite displacements for the vibrations and the Born charges, by forces and Berry phases, and HSE06 perturbation theory for the electronic permittivity, at 0 K, in its magnetic order", "program": "dft", "known_error": "In our tests of this method on magnetic insulators in which HSE06 gave a value, most of them with a U, the electronic permittivity was typically 5% from the measured one (12 crystals, whose mean errors reached 10%), and the static one typically 7% (15, many measured at room temperature, whose mean errors reached 21%)."}, "notes": ["Perturbation theory here doesn't take r²SCAN with spin, so the electronic permittivity is HSE06's, on the same structure.", "The indices and the reflectance, at normal incidence, hold well below the gap and above the vibrations, and the polarisability is by Clausius and Mossotti's relation. A single permittivity is a mean over directions, and the single index and the reflectance follow from the mean electronic permittivity. The principal indices are listed lowest first, and the birefringence is their spread.", "Tensors have x along a and y in the plane of a and b, and a Born tensor is that of the atom at its site's listed position, with a row for each direction of the field. An element's sites are numbered in the structure's order.", "The listed frequencies are harmonic, at Γ and transverse, with each degenerate set given once. Stability away from Γ wasn't calculated.", "The remaining notes are on the crystal's structure and ground state.", "Where the moments lie on non-metals, the gap in r²SCAN can be far narrower than a hybrid functional's.", "r²SCAN can choose the wrong magnetic order, or give one to a crystal that really has none."], "caution": "Some of these results are doubtful; see the notes after them.", "structure": {"cell": {"a": 5.469, "b": 8.706, "c": 10.029, "beta": 121.5}, "sites": [["Zn", "4e", 0.1134, 0.2368, 0.0828], ["Se", "4e", 0.2455, 0.5993, 0.2621], ["O", "4e", 0.0111, 0.5931, 0.3177], ["O", "4e", 0.1716, 0.7407, 0.1372], ["O", "4e", 0.2397, 0.0651, 0.6828], ["O", "4e", 0.4317, 0.1311, 0.0861], ["O", "4e", 0.4766, 0.5676, -0.0004]], "relaxed_in": "r²SCAN", "starting_structure": "a calculated one from the Alexandria database"}, "values": {"static_permittivity": null, "electronic_permittivity": 2.58, "ionic_permittivity": null, "refractive_index": 1.61, "principal_refractive_indices": [1.596, 1.606, 1.621], "birefringence": 0.025, "reflectance_below_the_gap": 0.054, "electronic_polarisability_Å3_per_formula_unit": 16.8, "static_permittivity_tensor": null, "electronic_permittivity_tensor": [[2.58, 0, 0.01], [0, 2.63, 0], [0.01, 0, 2.55]], "born_charges_e": [{"site": "Zn", "mean": 2.37, "tensor": [[2.39, 0.06, -0.23], [-0.08, 2.43, -0.09], [0.23, -0.19, 2.29]]}, {"site": "Se", "mean": 3.43, "tensor": [[3.48, 0.2, 0.43], [-0.31, 3.3, 0.67], [-0.43, -0.46, 3.51]]}, {"site": "O1", "mean": -1.45, "tensor": [[-2.17, 0.29, 0.46], [0.42, -1.04, -0.29], [0.59, -0.07, -1.15]]}, {"site": "O2", "mean": -1.42, "tensor": [[-0.91, -0.02, -0.04], [0, -1.31, 0.37], [0.03, 0.74, -2.04]]}, {"site": "O3", "mean": -1.44, "tensor": [[-0.92, -0.09, 0.04], [-0.26, -2.26, 0.76], [0.13, 0.49, -1.16]]}, {"site": "O4", "mean": -1.47, "tensor": [[-1.83, 0.43, -0.66], [0.43, -1.1, 0.32], [-0.55, 0.15, -1.46]]}, {"site": "O5", "mean": -0.02, "tensor": [[-0.04, 0, 0], [0, -0.02, 0.01], [0.01, 0.01, 0]]}], "infrared_active_frequencies_cm-1": [21, 38, 55, 61, 78, 80, 90, 100, 101, 108, 114, 125, 128, 168, 184, 213, 214, 225, 227, 273, 277, 294, 295, 368, 368, 396, 413, 441, 443, 468, 487, 855, 866, 869, 870, 886, 895, 941, 978], "permittivity_that_each_adds": null, "other_optical_frequencies_cm-1": [40, 51, 58, 66, 66, 78, 84, 92, 97, 97, 110, 124, 134, 135, 186, 189, 199, 207, 222, 231, 262, 289, 291, 292, 366, 373, 409, 409, 452, 461, 480, 490, 856, 862, 864, 872, 875, 908, 933, 971, 1608, 1609], "highest_polar_longitudinal_frequency_cm-1": 990}, "ground_state": {"method": "r²SCAN", "program": "dft", "energy_above_hull_meV_per_atom": 46, "magnetic_order": "ferromagnetic", "kind_of_order_is_decided_in_this_method": false}, "notes_on_the_results": {"notes": ["The static permittivity is too unsure to count as a result. A polar vibration, at 21 cm⁻¹, is too near zero to tell whether the crystal would distort, since for such a vibration a real frequency under 31 cm⁻¹ can't be told from an imaginary one. As calculated, the static permittivity would be 5.56 along b, and from 6.15 to 10.5 in the plane of a and c, with a mean of 7.40. The polar vibrations' mean frequency, weighted by what each adds and taken over inverse squares, is only roughly 35 cm⁻¹.", "The lowest optical vibration's kinetic energy is 95% O, and the highest one's 100% O.", "The structure's symmetry forbids piezoelectricity.", "For comparison, the crystal was relaxed again and calculated wholly in PBEsol. Its volume there is 3.2% larger. Its gap on the k-mesh is then 2.01 eV. That gives a mean electronic permittivity of 2.90 and no firm static one, with the lowest vibration at 9 cm⁻¹. That relaxation, and any run in PBEsol with phonons or Berry phases, count in this record's times, but not in its values.", "The remaining notes are on the crystal's structure and ground state.", "The magnetic order is undecided, since the lowest states are too close to rank with confidence."]}, "run_times": {"this_property": ["r²SCAN finite-difference Γ-point phonons with their ground state (28 atoms, 24 k-points, spin-polarised): 8.9 min on 16 vCPUs (Intel Xeon).", "r²SCAN single point with Berry-phase polarisation, 43 runs (28 atoms, 45 k-points, spin-polarised): 14 to 55 s each on 16 vCPUs, summing to 22 min.", "HSE06 single point (28 atoms, 12 k-points, spin-polarised): 49 s on 16 vCPUs (Intel Xeon).", "HSE06 DFPT permittivity and Born charges with their ground state (28 atoms, 12 k-points, further k-points of its own for the field's response, spin-polarised): 11 min on 32 vCPUs (Intel Xeon).", "PBEsol single point (28 atoms, 24 k-points, spin-polarised): 33 s on 4 vCPUs (Intel Xeon).", "PBEsol relaxation, 2 runs (28 atoms, spin-polarised): 26 s (90 k-points, 2 steps) and 28 s (24 k-points, 9 steps) on 16 vCPUs (Intel Xeon).", "PBEsol single point with band energies, 2 runs (28 atoms, 90 k-points, spin-polarised): 24 s (bands at 11 k-points) and 32 s (bands at 47 k-points) on 16 vCPUs (Intel Xeon).", "PBEsol DFPT Γ-point phonons, permittivity and Born charges with their ground state (28 atoms, 45 k-points, further k-points of its own for the field's response, spin-polarised): 4.1 min on 16 vCPUs (Intel Xeon).", "Together these used 16 vCPU-hours."]}}